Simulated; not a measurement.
{"formula": "AgBePO4", "space_group": "I-4", "property": "effective masses", "method": {"name": "r²SCAN without spin–orbit coupling or phonons, as the bare bands' conductivity masses, averaged over each edge's carriers at 300 K", "program": "The DFT code and BoltzTraP2 26.3.1", "known_error": "We have no test on bands as narrow as its holes', whose masses depend strongly on the functional, and whose real carriers often hop as small polarons, while in our tests the electrons' masses of 12 semiconductors were 8% off HSE06's."}, "notes": ["A carrier's mass is the harmonic mean over directions.", "The distance to the next band is the least at one k-point, among the states within 0.1 eV of the edge.", "Coordinates of k are in the reciprocal axes of the conventional cell.", "The remaining notes are on the crystal's structure and ground state.", "r²SCAN puts Cu's and Ag's filled d levels too high, so such a compound's gap is typically 0.8 to 1.5 eV too narrow, and can close."], "caution": "The crystal's structure or ground state is in some doubt; see the notes after the results.", "structure": {"cell": {"a": 4.817, "c": 7.154}, "sites": [["Ag", "2a", 0, 0, 0], ["Be", "2b", 0, 0, 0.5], ["P", "2c", 0, 0.5, 0.25], ["O", "8g", 0.1077, 0.2593, 0.3715]], "relaxed_in": "r²SCAN", "starting_structure": "a calculated one from the Alexandria database"}, "values": {"electron_mass_mₑ": 0.54, "electron_masses_by_direction_mₑ": {"in the ab plane": 0.53, "along c": 0.55}, "electron_density_of_states_mass_mₑ": 0.53, "effective_density_of_conduction_states_at_300_K_per_cm3": 9.7e+18, "conduction_bottom_at": "Γ", "distance_to_the_next_conduction_band_eV": 4.37, "hole_mass_mₑ": 6.3, "hole_masses_by_direction_mₑ": {"in the ab plane": 5.0, "along c": 12}, "hole_density_of_states_mass_mₑ": 17, "effective_density_of_valence_states_at_300_K_per_cm3": 1.8e+21, "valence_top_at": "near k = (0.13, 0.66, 0)", "distance_to_the_next_valence_band_eV": 0.49}, "ground_state": {"method": "r²SCAN", "program": "dft", "energy_above_hull_meV_per_atom": 32, "magnetic_order": "none"}, "notes_on_the_results": {"notes": ["The remaining notes are on the crystal's structure and ground state.", "The crystal lies 32 meV per atom above another structure of this formula, in space group P2_1/c."]}, "run_times": {"this_property": ["r²SCAN single point with band energies, 6 runs (7 atoms, 5×5×5 k-mesh): from 7 s (bands at 1 k-point) to 33 s (bands at 299 k-points) on 4 vCPUs (Intel Xeon), summing to 91 s.", "BoltzTraP2, band interpolation and Boltzmann transport (7 atoms, 2 bands, 421 irreducible k-points): 5 s on 4 vCPUs (AMD EPYC).", "Together these used 6.4 vCPU-minutes."]}}